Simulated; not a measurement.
{"formula": "Y4Al2O9", "space_group": "P2_1/c", "property": "vacancy", "of": {"defect": "O vacancy", "site": ["O", "4e", 0.3185, 0.7228, 0.3824], "charge": 0}, "method": {"name": "r²SCAN supercell, relaxed in a fixed cell", "program": "dft", "known_error": "In 25 pure metals the vacancy's energy was 0.3 eV from the measured one on average and up to 1.1 eV off, and O's in twelve oxides 0.8 eV and up to 1.9; no alloy or metallic compound was checked, and of magnetic compounds only two oxides, whose O vacancies were 0.3 and 0.9 eV too high."}, "notes": ["It is in a supercell of 120 atoms that repeats every 11.2 Å.", "In the compound the chemical potential of O is at most its element's, and wherever it is lower, the vacancy costs less by as much.", "Only the neutral defect was calculated, though in a crystal with a gap a charged one may cost less.", "An element's sites are numbered in the order in which the structure lists them.", "The remaining notes are on the crystal's structure and ground state.", "The gap in r²SCAN is typically 20 to 30% too narrow, by our tests."], "structure": {"cell": {"a": 7.347, "b": 10.415, "c": 11.135, "beta": 108.35}, "sites": [["Y", "4e", 0.0852, 0.117, 0.4117], ["Y", "4e", 0.2321, 0.6118, 0.7131], ["Y", "4e", 0.2764, 0.0941, 0.8051], ["Y", "4e", 0.4092, 0.6326, 0.0587], ["Al", "4e", 0.0883, 0.6801, 0.3842], ["Al", "4e", 0.4551, 0.1748, 0.1243], ["O", "4e", 0.0258, 0.5244, 0.3293], ["O", "4e", 0.0332, 0.2286, 0.7477], ["O", "4e", 0.1134, 0.7366, 0.5366], ["O", "4e", 0.1891, 0.0033, 0.6064], ["O", "4e", 0.3185, 0.7228, 0.3824], ["O", "4e", 0.3218, 0.2366, 0.9779], ["O", "4e", 0.3334, 0.0002, 0.3911], ["O", "4e", 0.4329, 0.0104, 0.1414], ["O", "4e", 0.4759, 0.2418, 0.7659]], "relaxed_in": "r²SCAN", "starting_structure": "a calculated one from the Materials Project"}, "values": {"formation_energy_with_its_atom_put_in_its_element_eV": 6.07, "the_same_with_no_atom_moved_eV": 6.76, "element_as": "O₂ molecules", "change_of_net_moment_muB": 0.0}, "ground_state": {"method": "r²SCAN", "program": "dft", "energy_above_hull_meV_per_atom": 22, "magnetic_order": "none"}, "notes_on_the_results": {"notes": ["Of the sites that DFT relaxed, the cheapest is O5.", "Relaxing moves the nearest atoms: 2 Al by 0.27 Å inwards on average. The only distance that shortens by 0.4 Å or more, to under 3.6 Å, is Al–Al, from 3.39 to 2.79 Å.", "The crystal's gap in r²SCAN is 5.15 eV, and the vacancy leaves 2.0 electrons in it, about 2.1 eV above the valence band.", "A learned potential (PET-OMat) gave DFT its first guesses, and found no other low minimum by pushing the atoms around this vacancy. From the undistorted crystal, DFT reached the same energy. Also relaxed: O2, 0.29 eV higher (its largest move is Al's 0.28 Å and its highest filled level lies about 2.7 eV above the valence band); O6, 0.35 eV higher (its largest move is Al's 0.20 Å and its highest filled level lies about 2.7 eV above the valence band); O8, 0.39 eV higher (its largest move is Al's 0.14 Å and its highest filled level lies about 2.5 eV above the valence band); O1, 0.43 eV higher; O3, 0.54 eV higher; O9, 0.63 eV higher; O4, 0.97 eV higher; O7, 1.27 eV higher."]}, "run_times": {"this_property": ["The learned potential PET-OMat, relaxations of a supercell with a vacancy (119 atoms, 9 defect positions): 2.7 min on 16 vCPUs (AMD EPYC).", "r²SCAN relaxation in a fixed cell, 11 runs (5 k-points): from 52 s (119 atoms, 5 steps) to 80 s (119 atoms, 7 steps) on 16 vCPUs (AMD EPYC), summing to 11 min.", "r²SCAN single point, 32 runs: from 11 s (60 atoms, 10 k-points) to 1.8 min (119 atoms, 5 k-points, spin-polarised) on 16 vCPUs (AMD EPYC), summing to 33 min.", "Together these used 13 vCPU-hours.", "Its runs, timed or not, include those on the perfect crystal, but not any shared ones behind its element's energy."]}}